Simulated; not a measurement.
{"formula": "C10H14MnO9", "space_group": "P-1", "property": "altermagnetism and spin splitting", "method": {"name": "r²SCAN+rVV10", "program": "dft", "known_error": "Its classing of a given order agreed with a second analysis for all 137 antiferromagnets in our tests, so it is as sure as the calculated order and structure."}, "notes": ["The remaining notes are on the crystal's structure and ground state.", "Without a U, the gap in r²SCAN+rVV10 of a compound with moments on an open d shell can be several times too narrow.", "r²SCAN+rVV10 can choose the wrong magnetic order, or give one to a crystal that really has none."], "structure": {"cell": {"a": 4.747, "b": 5.528, "c": 22.382, "alpha": 86.47, "beta": 85.23, "gamma": 86.29}, "sites": [["Mn", "1a", 0, 0, 0], ["Mn", "1f", 0.5, 0, 0.5], ["H", "2i", 0.004, 0.5167, 0.3338], ["H", "2i", 0.0455, 0.3037, 0.5064], ["H", "2i", 0.1093, 0.8924, 0.8489], ["H", "2i", 0.0944, 0.9633, 0.4164], ["H", "2i", 0.1477, 0.2189, 0.7675], ["H", "2i", 0.148, 0.4803, 0.2318], ["H", "2i", 0.1557, 0.6041, 0.1183], ["H", "2i", 0.2323, 0.6225, 0.7099], ["H", "2i", 0.2233, 0.5295, 0.9574], ["H", "2i", 0.2886, 0.3937, 0.4574], ["H", "2i", 0.303, 0.7739, 0.172], ["H", "2i", 0.325, 0.7387, 0.4116], ["H", "2i", 0.432, 0.7335, 0.9611], ["H", "2i", 0.4651, 0.8036, 0.3136], ["C", "2i", 0.1088, 0.648, 0.6706], ["C", "2i", 0.278, 0.885, 0.8132], ["C", "2i", 0.3105, 0.6851, 0.6151], ["C", "2i", 0.2866, 0.1452, 0.2782], ["C", "2i", 0.3018, 0.0654, 0.7676], ["C", "2i", 0.3024, 0.3284, 0.2323], ["C", "2i", 0.3523, 0.6715, 0.1317], ["C", "2i", 0.479, 0.6892, 0.8131], ["C", "2i", 0.4738, 0.8466, 0.0828], ["C", "2i", 0.482, 0.9456, 0.2781], ["O", "2i", 0.0851, 0.1469, 0.3248], ["O", "2i", 0.2428, 0.8501, 0.5764], ["O", "2i", 0.2461, 0.3323, 0.4994], ["O", "2i", 0.253, 0.6726, 0.979], ["O", "2i", 0.2262, 0.8545, 0.4384], ["O", "2i", 0.2753, 0.1984, 0.9384], ["O", "2i", 0.3149, 0.0276, 0.0671], ["O", "2i", 0.4399, 0.5199, 0.8591], ["O", "2i", 0.4694, 0.4533, 0.3884]], "relaxed_in": "r²SCAN+rVV10", "starting_structure": "a measured one from the Crystallography Open Database"}, "values": {"is_altermagnet": false, "largest_spin_moment_within_a_sphere_μB": 4.22}, "ground_state": {"method": "r²SCAN+rVV10", "program": "dft", "energy_above_hull_meV_per_atom": 166, "magnetic_order": "antiferromagnetic"}, "notes_on_the_results": {"notes": ["In the calculated order, spins are opposed in all of the Mn1–Mn1 pairs at 4.75 Å and in all of the Mn2–Mn2 pairs at 4.75 Å. An element's sites are numbered as they come in the structure. The real crystal's pattern can be another.", "It isn't an altermagnet, since a translation takes one spin's atoms to the other's, which makes the two spins' bands the same at every k-point. None of the orders that were searched is one.", "The remaining notes are on the crystal's structure and ground state.", "Its volume ends 7% smaller than in the measured structure from which it began. The calculation leaves out thermal and zero-point expansion."]}}